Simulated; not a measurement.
{"formula": "Ce2Pt2Cd", "space_group": "P4/mbm", "property": "a calculation that gave no result", "of": {"calculation": "harmonic phonons", "settings": {"functional": "r2SCAN", "wide": true}}, "method": {"name": "harmonic phonons, for the crystal as relaxed in r²SCAN", "program": "dft"}, "notes": ["The remaining notes are on the crystal's structure and ground state.", "r²SCAN leaves the 4f electron of trivalent Ce at the Fermi level, which can make an insulator a metal. A partly filled 4f shell has several states in r²SCAN, and a calculation can end in one that is up to 0.1 eV per atom above the lowest.", "r²SCAN can give a metal moments that are too large, or that the real one lacks, and can choose the wrong order."], "caution": "The crystal's structure or ground state is in some doubt; see the notes after the results.", "structure": {"cell": {"a": 7.837, "c": 3.839}, "sites": [["Ce", "4g", 0.1709, 0.6709, 0], ["Pt", "4h", 0.3678, 0.8678, 0.5], ["Cd", "2b", 0, 0, 0.5]], "relaxed_in": "r²SCAN", "starting_structure": "a calculated one from the Materials Project"}, "ground_state": {"method": "r²SCAN", "program": "dft", "energy_above_hull_meV_per_atom": 0, "magnetic_order": "antiferromagnetic", "kind_of_order_is_decided_in_this_method": false}, "notes_on_the_results": {"notes": ["It was stopped before it finished.", "The remaining notes are on the crystal's structure and ground state.", "The magnetic order is undecided, since the lowest states are too close to rank with confidence.", "In its magnetic order, a distortion shifts atoms by up to 0.01 Å, which is averaged out in the structure that is given."]}, "run_times": {"this_calculation": ["r²SCAN single point, 9 runs (20 atoms, spin-polarised): from 6.3 min (128 k-points) to 68 min (240 k-points) on 16 vCPUs (Intel Xeon), summing to 5.5 h.", "r²SCAN single point, 44 runs (spin-polarised): from 16 min (20 atoms, 128 k-points) to 5.0 h (40 atoms, 64 k-points) on 32 vCPUs, summing to 86 h.", "r²SCAN single point, with its SCF unconverged, 98 runs (spin-polarised): from 24 min (20 atoms, 128 k-points) to 4.9 h (40 atoms, 64 k-points) on 16 vCPUs, summing to 226 h.", "r²SCAN single point, with its SCF unconverged, 41 runs (40 atoms, 120 k-points, spin-polarised): 46 min to 2.6 h each on 32 vCPUs (Intel Xeon), summing to 59 h.", "r²SCAN single point, unfinished, 9 runs (40 atoms, spin-polarised): from 5.0 h to 5.0 h (both of those: 64 k-points) on 16 vCPUs (Intel Xeon), summing to 45 h.", "r²SCAN single point, out of memory, 5 runs (40 atoms, 64 k-points, spin-polarised): 1 to 3 s each on 32 vCPUs (Intel Xeon), summing to 10 s.", "Together these used 9061 vCPU-hours."]}}